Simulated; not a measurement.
{"formula": "CsSr2YBr8", "space_group": "P2/m", "property": "relaxed structure and formation energy", "method": {"name": "r²SCAN+rVV10", "program": "dft"}, "notes": ["The hull is built from a list of measured and predicted phases of these elements, in the same method. Most of those were relaxed by a learned potential and then loosely by DFT, which in a few left the potential's cell as it was.", "In our tests the cohesive energies of 22 transition metals missed by 0.4 eV per atom on average, and a compound carries its elements' errors in proportion.", "A label such as Br1 counts that element's sites, in the structure's order.", "Our list of phases has no other structure of this formula, so none was compared.", "The gap of a halide in r²SCAN+rVV10 is typically 25 to 35% too narrow, by our tests."], "structure": {"cell": {"a": 6.891, "b": 9.57, "c": 6.957, "beta": 89.98}, "sites": [["Cs", "1a", 0, 0, 0], ["Sr", "2l", 0.5, 0.2514, 0.5], ["Y", "1b", 0, 0.5, 0], ["Br", "2m", 0.2529, 0, 0.5832], ["Br", "2n", 0.2404, 0.5, 0.6624], ["Br", "4o", 0.2484, 0.298, 0.1456]], "relaxed_in": "r²SCAN+rVV10", "before_relaxation": {"source": "a calculated one from the Alexandria database", "space_group": "P2/m", "cell": {"a": 6.989, "b": 9.703, "c": 7.203, "beta": 90.42}, "sites": [["Cs", "1a", 0, 0, 0], ["Sr", "2l", 0.5, 0.2514, 0.5], ["Y", "1b", 0, 0.5, 0], ["Br", "2m", 0.2635, 0, 0.5997], ["Br", "2n", 0.2511, 0.5, 0.6793], ["Br", "4o", 0.2369, 0.2989, 0.159]]}}, "values": {"formation_energy_eV_per_atom": -2.199, "energy_above_hull_meV_per_atom": 97, "cohesive_energy_eV_per_atom": 3.94, "band_gap_eV": 4.03, "gap_is_direct": false, "least_direct_gap_eV": 4.06, "density_g_per_cm3": 3.75, "volume_Å3_per_atom": 38.23, "magnetic_order": "none", "dimensions_of_bonding": 3, "is_polar": false, "nearest_neighbours_Å": {"Y–Br": 2.77, "Sr–Br": 3.0, "Cs–Br": 3.38}, "neighbours": {"Cs": "6 Br (2 at 3.38 and 4 at 3.48 Å) [CsBr₆ octahedron, angles 70 to 110°; 2 more Br at 4.42 Å]", "Sr": "6 Br (2 at 3.00, 2 at 3.05 and 2 at 3.18 Å) [SrBr₆ octahedron, angles 74 to 106°]", "Y": "6 Br (4 at 2.77 and 2 at 2.87 Å) [YBr₆ octahedron, angles 87 to 93°]", "Br1": "2 Sr at 3.00 Å (106° apart) and 1 Cs at 3.38 Å", "Br2": "1 Y at 2.87 Å and 2 Sr at 3.18 Å", "Br3": "1 Y at 2.77 Å, 1 Sr at 3.05 Å and 1 Cs at 3.48 Å"}, "lowest_mixture_of_other_formulas": [{"formula": "SrBr2", "space_group": "P4/n", "share_of_atoms": 0.5, "formation_energy_eV_per_atom": -2.424, "structure_is_from": "the Materials Project"}, {"formula": "Cs3Y2Br9", "space_group": "R-3c", "share_of_atoms": 0.292, "formation_energy_eV_per_atom": -2.172, "structure_is_from": "the Materials Project"}, {"formula": "CsY2Br7", "space_group": "Pnma", "share_of_atoms": 0.208, "formation_energy_eV_per_atom": -2.16, "structure_is_by_analogy": true}], "energy_above_that_mixture_meV_per_atom": 97}, "notes_on_the_results": {"notes": ["DFT reaches this structure both by itself and after a learned potential has taken the relaxation's first steps. No distortion of lower symmetry was looked for, except any that an order of spins or orbitals brings, so the crystal may be unstable against one.", "Through its 6 Br, Sr shares edges with 2 Sr, and corners with 4 Y. Through its 6 Br, Y shares corners with 8 Sr. That count leaves out Cs.", "The formation energy is relative to bcc Cs, fcc Sr (ferromagnetic in r²SCAN+rVV10, unlike the real metal; the moments lower that metal by about 8 meV per Sr atom), hcp Y (ferromagnetic in r²SCAN+rVV10, unlike the real metal; the moments lower that metal by about 40 meV per Y atom) and solid Br₂.", "No moments survive from a start with parallel spins.", "The band gap is indirect, from the zone-boundary point k = (0, 0.5, 0) to the zone-boundary point k = (0, 0, 0.5). The least direct gap lies at the zone-boundary point k = (0, 0.5, 0). Here k is in the reciprocal axes of the conventional cell."], "on_the_method": {"known_error": "On compounds with a large volume per atom in our tests, it missed measured formation enthalpies by 0.06 eV per atom and volumes by 1.7% on average. Its competing phases and elements may have used any of our builds. Put on one zero, their energies agreed within 0.13 meV per atom in nine of ten, but about one magnetic run in fifty ended in another state."}}, "run_times": {"relaxation_and_ground_state": ["The learned potential PET-MAD, first guess at the structure, which DFT may not use (12 atoms): 10 s on 4 vCPUs (AMD EPYC).", "r²SCAN+rVV10 single point, 2 runs (12 atoms, 24 k-points, spin-polarised): 21 to 25 s each on 4 vCPUs (Intel Xeon).", "r²SCAN+rVV10 relaxation, 3 runs (12 atoms): from 12 s (16 k-points, 7 steps) to 22 s (24 k-points, 6 steps) on 16 vCPUs (Intel Xeon), summing to 48 s.", "r²SCAN+rVV10 single point with band energies, 2 runs (12 atoms, 24 k-points): 10 s (bands at 65 k-points) and 11 s (bands at 40 k-points) on 16 vCPUs (Intel Xeon).", "Together these used 22 vCPU-minutes."]}}